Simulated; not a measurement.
{"formula": "Pr3Si2", "space_group": "P4/mbm", "property": "phonon-limited electrical resistivity", "method": {"name": "An attempt at harmonic phonons and their coupling to each spin's electrons by linear response in PBEsol, without spin–orbit coupling", "program": "our DFT code", "known_error": "It leaves out magnons and disorder of the spins, and in our tests it gave 0.24 to 0.79 times the measured resistivities of seven magnets that are ordered at 300 K, and Fe's current a polarisation of 21%, against 77% measured in a film (arXiv:2412.20531), but no crystal in those tests has 4f moments."}, "notes": ["It's in PBEsol since we don't run r²SCAN's linear response on magnets.", "The remaining notes are on the crystal's structure and ground state.", "Pr is calculated as trivalent, with its 4f electrons held in the core, so their moment and levels are left out. Its PAW file is pslibrary's, regenerated with an added f projector that was set by agreement with VASP."], "caution": "The crystal's structure or ground state is in some doubt; see the notes after the results.", "values": {"resistivity_300K_microohm_cm": null}, "structure": {"cell": {"a": 7.865, "c": 4.402}, "sites": [["Pr", "2a", 0, 0, 0], ["Pr", "4h", 0.1767, 0.6767, 0.5], ["Si", "4g", 0.3903, 0.8903, 0]], "relaxed_in": "r²SCAN", "starting_structure": "a calculated one from the Materials Project"}, "ground_state": {"method": "r²SCAN", "program": "our DFT code", "energy_above_hull_meV_per_atom": 0, "magnetic_order_without_4f_moments": "ferromagnetic"}, "notes_on_the_results": {"notes": ["No value is given. PBEsol loses its moments, so the response would be of another state than the ground state's. Either state may be the real one.", "The remaining notes are on the crystal's structure and ground state.", "DFT often gives a metal weak moments, outside its 4f shells, that the real one lacks, so this one's may not be real. In the real crystal, ordered 4f spins can induce such weak moments, and set their order.", "In its magnetic order, a distortion shifts atoms by up to 0.01 Å, which is averaged out in the structure that is given."]}, "run_times": {"this_property": ["Our DFT code, PBEsol single point (10 atoms, 45 k-points, spin-polarised): 58 s on 4 vCPUs (Intel Xeon).", "Our DFT code, PBEsol single point (10 atoms, 350 k-points, spin-polarised): 41 s on 16 vCPUs (Intel Xeon).", "Our DFT code, PBEsol relaxation, 2 runs (10 atoms): 18 s (350 k-points, 3 steps) and 51 s (160 k-points, 10 steps) on 16 vCPUs (Intel Xeon).", "Together these used 33 vCPU-minutes."]}}